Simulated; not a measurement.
{"what": "the Ti 2p and N 1s XPS lines at a defect", "defect": "interstitial H", "place": "3.2 Å inside the electrode from interface 1", "stack": "amorphous SiO₂ between TiN(001) electrodes with 1.7 more O per nm²", "series": ["XPS lines: Interstitial H, in a stack of amorphous SiO₂ between TiN(001) electrodes with 1.7 more O per nm², by its depth"], "model": "The clean cell has 266 atoms and an area of 116 Å², with sides of 10.8 and 10.8 Å. It repeats the electrode and the oxide with no vacuum, so it's a shorted capacitor with two interfaces, whose outer planes of metal are 20.8 Å apart. The electrode is 5 atomic planes of rock-salt TiN(001). It has r²SCAN's lattice. The oxide has 2 O atoms beyond its formula for each interface. The learned potential PET-MAD melted the oxide and cooled it over 19 ps to its bulk's density, with springs that kept the electrode whole, the silica fully bonded and the layers from mixing. r²SCAN took the lowest of 2 such stacks, tried 14 local disturbances on it (none of the last round lowered it by over 0.06 eV), and relaxed its atoms and period. It is one model, and a real interface has many structures. A barrier comes from a straight line through the oxide's inner potentials, extended towards the metal, though in a glass they can bend. ", "method": "XPS binding energies by ΔSCF in VASP 6.6.1, with plane waves to 420 eV and PAW potentials, in the meta-GGA r²SCAN, the meta-GGA LAK and the GGA PBEsol, each self-consistent. A binding energy is the total energy with one core electron taken from one atom, less the ground state's, with the atoms held. The valence electrons relax about the hole. The hole is spherical and has no spin, and the other core electrons are frozen, so there are no multiplets, spin–orbit splittings, satellites or widths. The structures were relaxed beforehand in our DFT code's r²SCAN. The runs have the one k-point (¼, ¼, 0), 0.2 eV of Gaussian smearing and no spin. The electron goes to the Fermi level, so the cell stays neutral. The hole's periodic images are removed by this study's own model of a Gaussian charge between grounded plates, with the oxide's calculated optical permittivity. The metal's electrons screen the hole, partly on its own atom, whose gain is counted in the bands within about 1 eV of the Fermi level. Holes are made only in the metal and within about 5.5 Å of it, since in so small a cell a further one and its images can pull the oxide's conduction band down to the Fermi level. The defect has the lowest form that a search found near its site, from starts that were built by rule or proposed by learned potentials. It's named as it was built, and its bonds show what it became. Only a few of the added and near atoms have a hole. Most near ones were picked for a bond to an added atom or for the largest change of their potential in our DFT code, so they aren't typical. The Fermi level sets its charge. Its own images are removed by that model too, with the static permittivity and a charge that is fitted to the far atoms' levels. The PAW files are H, N, O, Si_GW and Ti_sv. Where mixing didn't settle, a run went on by direct minimisation, and any error from FEXCP is that first try's.", "known_errors": "Against measurements, this study's HSE06 values (r²SCAN's at metals) were off on average by 0.32 eV (28.4%) in 55 shifts of atoms at interfaces or defects (with the right sign in 50 of the 51 of 0.3 eV or more), 0.33 eV (12.1%) in 16 shifts between layers (with the right sign in 16 of the 16 of 0.3 eV or more) and 0.42 eV (42% of a typical shift of 1 eV) in 38 lines counted from another element's or from a metal's Fermi level. Our marks are 25% with nine right signs in ten for each of the first two groups, and 0.5 eV for the third. By those, the first misses. Without GeO₂'s values, whose miss led us to change Ge's PAW file, the first group was 0.29 eV (26.6%) off, and the first misses. 49 more measured values have no calculated one. A measured peak's assignment to a bonding is itself often inferred, and some were measured on another shell, as Ga's and Ge's 3d. As a test of the frozen core, HSE06's shifts between gas molecules were set against all-electron ΔSCF in PySCF: Ti 2p was, in one shift, 0.29 eV (7%) too large; N 1s was, on average over 5 shifts, 0.07 eV (2%) off. The oxide's binding energies include this model's interface dipole, and are probably too high: against 18 measurements, such stacks' barriers for electrons in our DFT code's HSE06 were 0.8 eV off on average (25%) with oxidised interfaces and 1.3 eV (42%) with stoichiometric ones, mostly too low. In r²SCAN, in two stacks on Ru, a 4 × 4 mesh of k-points lowered the metal's line by 0.12 to 0.13 eV, which can be most of a metal atom's shift, and six of the oxide's by up to 0.06 eV (6% of a shift of 1 eV). In four stacks, twice the area moved eight of the oxide's lines by −0.07 to +0.12 eV. It raised most those whose hole draws part of an electron into the oxide, as happens where the barrier is low. ", "conventions": "A shift is positive where the binding energy is higher, and counts from a layer's mean line in the clean stack: Ti 2p and N 1s from that of the electrode. A mean line is that of the layer's regular inner atoms, with their mean initial state and the mean screening of up to three of them. In the oxide they are those 3 to 5.5 Å from the metal, which screens them more than it would a thick film, and so unevenly that this zero is uncertain by a few tenths of an eV. A shift's initial-state part is that of the core's Kohn–Sham level in the ground state, and its final-state part is the rest, which comes from how the hole is screened. Each binding energy is calculated as a difference from the same line in a gas, and put on an absolute scale by the measured Ti 2p₃/₂ at 465.4 eV in TiCl₄ (as given in Kahk, Faraday Discuss., 236, 364, 2022) and N 1s at 405.56 eV in NH₃ (as given in Huang, J. Chem. Theory Comput., 20, 7990, 2024). A shift uses no measured value. Bader charges are our DFT code's, in r²SCAN, without the hole. Atoms keep their numbers in the clean stack. A depth counts from the plane that divides two layers, which an interface's own atoms can lie on either side of. Added atoms follow the last. A change is an atom's binding energy with the defect, less its own in the clean stack. Places in Å count from the defect's centre, with z across the layers.", "mean_lines_of_the_clean_stack": [{"line": "Ti 2p", "layer": "electrode", "inner_atoms": 13, "of_which_a_hole_counts_in_the_mean": 1, "shift_eV": "the zero", "Ti 2p₃/₂ binding energy from the Fermi level, eV": {"r²SCAN": 455.09, "LAK": 454.97, "PBEsol": 455.55}, "standard_deviation_of_their_initial_state_shifts_in_PBEsol_eV": 0.05}, {"line": "N 1s", "layer": "electrode", "inner_atoms": 13, "of_which_a_hole_counts_in_the_mean": 1, "shift_eV": "the zero", "N 1s binding energy from the Fermi level, eV": {"r²SCAN": 397.22, "LAK": 397.17, "PBEsol": 397.44}, "standard_deviation_of_their_initial_state_shifts_in_PBEsol_eV": 0.04}], "the_same_atoms_in_the_clean_stack": [{"atom": "Ti96", "place": "2.1 Å into the electrode from the electrode's outer plane at interface 1", "bonds_angstrom": {"N84": 2.077, "N85": 2.109, "N91": 2.123, "N62": 2.128, "N114": 2.143, "N92": 2.156}, "bader_charge": 1.8, "Ti 2p shift, eV": {"r²SCAN": -0.16, "LAK": -0.17, "PBEsol": -0.16}, "parts_of_PBEsol's_shift_eV": {"initial_state": -0.14, "final_state": -0.02}, "Ti 2p₃/₂ binding energy from the Fermi level, eV": {"r²SCAN": 454.93, "LAK": 454.8, "PBEsol": 455.38}}, {"atom": "N62", "place": "4.2 Å into the electrode from the electrode's outer plane at interface 2", "bonds_angstrom": {"Ti66": 2.101, "Ti73": 2.11, "Ti74": 2.112, "Ti67": 2.115, "Ti96": 2.128, "Ti44": 2.131}, "bader_charge": -1.84, "N 1s shift, eV": {"r²SCAN": -0.03, "LAK": -0.03, "PBEsol": -0.02}, "parts_of_PBEsol's_shift_eV": {"initial_state": -0.01, "final_state": -0.01}, "N 1s binding energy from the Fermi level, eV": {"r²SCAN": 397.19, "LAK": 397.14, "PBEsol": 397.42}}], "with_the_defect": [{"place": "3.2 Å into the electrode from the electrode's outer plane at interface 1", "new_bonds_angstrom": {"Ti66–H267": 1.81, "Ti67–H267": 1.85, "Ti88–H267": 1.78, "Ti96–H267": 1.74}, "atoms_with_a_hole": [{"atom": "Ti96", "which": "bonded to the added H", "place": "2.2 Å into the electrode from the electrode's outer plane at interface 1", "bonds_angstrom": {"H267": 1.741, "N84": 2.134, "N91": 2.138, "N114": 2.15, "N85": 2.165, "N92": 2.167, "N62": 2.191}, "bader_charge": 1.77, "Ti 2p shift, eV": {"r²SCAN": -0.18, "LAK": -0.18, "PBEsol": -0.19}, "parts_of_PBEsol's_shift_eV": {"initial_state": -0.17, "final_state": -0.02}, "Ti 2p₃/₂ binding energy from the Fermi level, eV": {"r²SCAN": 454.91, "LAK": 454.79, "PBEsol": 455.36}, "change_eV": {"r²SCAN": -0.02, "LAK": -0.01, "PBEsol": -0.02}, "parts_of_PBEsol's_change_eV": {"initial_state": -0.03, "final_state": 0.01}}, {"atom": "N62", "which": "2.0 Å from the defect's centre", "place": "4.2 Å into the electrode from the electrode's outer plane at interface 2", "bonds_angstrom": {"Ti74": 2.055, "Ti73": 2.065, "Ti44": 2.077, "Ti66": 2.166, "Ti67": 2.185, "Ti96": 2.191}, "bader_charge": -1.78, "N 1s shift, eV": {"r²SCAN": -0.21, "LAK": -0.23, "PBEsol": -0.15}, "parts_of_PBEsol's_shift_eV": {"initial_state": -0.05, "final_state": -0.1}, "N 1s binding energy from the Fermi level, eV": {"r²SCAN": 397.02, "LAK": 396.94, "PBEsol": 397.28}, "change_eV": {"r²SCAN": -0.17, "LAK": -0.2, "PBEsol": -0.13}, "parts_of_PBEsol's_change_eV": {"initial_state": -0.04, "final_state": -0.09}}], "near_atoms_angstrom": {"H267": [0.0, 0.0, 0.0], "Ti96": [-0.77, -1.18, 1.02], "Ti88": [0.8, 1.21, 1.03], "Ti66": [1.22, -0.8, -1.07], "Ti67": [-1.24, 0.85, -1.08], "N56": [0.88, 1.34, -1.12], "N62": [-0.88, -1.31, -1.16], "N85": [-1.32, 0.91, 1.16], "N84": [1.33, -0.87, 1.19], "N108": [0.82, 1.26, 3.09], "N91": [-0.4, -3.28, 1.05], "N92": [-2.89, -1.64, 1.05], "N61": [1.67, -2.88, -1.06], "Ti119": [-1.26, 0.87, 3.14], "N114": [-0.85, -1.23, 3.17], "N55": [3.32, -0.4, -1.05], "N80": [2.9, 1.65, 1.06]}, "PBEsol's initial-state changes of the near atoms' lines, with no hole, eV": {"Ti96 2p": -0.03, "Ti88 2p": -0.02, "Ti66 2p": -0.01, "Ti67 2p": 0.0, "N56 1s": -0.03, "N62 1s": -0.04, "N85 1s": -0.02, "N84 1s": -0.01, "N108 1s": -0.03, "N91 1s": -0.01, "N92 1s": 0.0, "N61 1s": -0.01, "Ti119 2p": 0.1, "N114 1s": -0.01, "N55 1s": 0.0, "N80 1s": -0.02}}], "agreement_of_the_functionals_on_the_changes": {"margin": 0.1, "all methods": {"on_each_atom's_sign": {"agree": 1, "disagree": 0, "too_close_to_tell": 1}, "on_each_pair's_order": {"agree": 1, "disagree": 0}}, "LAK against r²SCAN": {"on_each_atom's_sign": {"agree": 1, "disagree": 0, "too_close_to_tell": 1}, "on_each_pair's_order": {"agree": 1, "disagree": 0}, "mean_difference": -0.01, "mean_absolute_difference_as_percent_of_the_mean_size": null, "mean_absolute_difference_in_changes_between_atoms_as_percent_of_their_mean_size": 26.7}, "PBEsol against r²SCAN": {"on_each_atom's_sign": {"agree": 1, "disagree": 0, "too_close_to_tell": 1}, "on_each_pair's_order": {"agree": 1, "disagree": 0}, "mean_difference": 0.02, "mean_absolute_difference_as_percent_of_the_mean_size": null, "mean_absolute_difference_in_changes_between_atoms_as_percent_of_their_mean_size": 26.7}}, "median minutes for one hole on 32 CPUs, with each functional starting from the last one's orbitals": {"PBEsol": 9.7, "r²SCAN": 5.3, "LAK": 5.4}, "run_times": ["single points of the ground state in VASP, in PBEsol, then r²SCAN, then LAK, 2 runs (266 to 267 atoms): 1,781 to 2,598 s each on 32 vCPUs (AMD EPYC, Intel Xeon).", "single points with a core hole in VASP, in PBEsol, then r²SCAN, then LAK, 6 runs (266 to 267 atoms): 1,079 to 1,424 s each on 32 vCPUs (AMD EPYC, Intel Xeon)."]}